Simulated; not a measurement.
{"formula": "La2NiAl10", "space_group": "I4/mmm", "property": "plasma frequency and Fermi velocity", "method": {"name": "r²SCAN", "program": "The DFT code and BoltzTraP2 26.3.1", "known_error": "In our tests on 28 metals, its plasma frequencies missed the measured ones by 13% in the median and were mostly too high, most of all in the magnets Fe and FeSn, at 1.7 and 2.6 times the measured."}, "notes": ["BoltzTraP2 interpolated the bands from 3927 irreducible k-points. The sums over the Fermi surface are at 300 K, without spin–orbit coupling. The plasma frequency is Drude's, unscreened. All electrons are taken to have one mean free path λ, which isn't calculated. Correlations that make electrons heavier are left out."], "values": {"plasma_frequency_eV": 3.28, "rms_fermi_velocity_1e5_m_per_s": 5.93, "resistivity_times_mean_free_path_1e-16_ohm_m2": 29.2, "lowest_plasma_frequency_eV": 2.32, "highest_plasma_frequency_eV": 3.67, "resistivity_times_mean_free_path_along_best_axis_1e-16_ohm_m2": 24.3, "resistivity_times_mean_free_path_along_worst_axis_1e-16_ohm_m2": 49.3}, "structure": {"cell": {"a": 4.308, "c": 27.472}, "sites": [["La", "4e", 0, 0, 0.1454], ["Ni", "2a", 0, 0, 0], ["Al", "4d", 0, 0.5, 0.25], ["Al", "4e", 0, 0, 0.3047], ["Al", "4e", 0, 0, 0.3963], ["Al", "8g", 0, 0.5, 0.0473]], "relaxed_in": "r²SCAN", "starting_structure": "a calculated one, made by putting other elements into a structure from the Materials Project or the Crystallography Open Database and relaxing it with the learned potential PET-OMat"}, "ground_state": {"method": "r²SCAN", "program": "dft", "energy_above_hull_meV_per_atom": 5, "magnetic_order": "none"}, "notes_on_the_results": {"notes": ["The plasma frequency is 3.67 eV in the ab plane and 2.32 along c, with a root mean square of 3.28. On their own k-mesh, these sums have 0.23 states per eV and atom at the Fermi level.", "The resistivity times λ is 24.3 × 10⁻¹⁶ Ω m² in the ab plane and 49.3 along c, with a harmonic mean of 29.2."]}, "run_times": {"this_property": ["r²SCAN single point with band energies, 13 runs (13 atoms, 243 k-points): from 7 s (bands at 40 k-points) to 35 s (bands at 1,309 k-points) on 16 vCPUs, summing to 4.2 min.", "BoltzTraP2, band interpolation and Boltzmann transport, 5 runs (13 atoms): from 3 s (6 bands, 108 irreducible k-points) to 17 s (7 bands, 1,380 irreducible k-points) on 4 vCPUs (AMD EPYC), summing to 35 s.", "BoltzTraP2, band interpolation and Boltzmann transport (13 atoms, 7 bands, 3,927 irreducible k-points): 67 s on 32 vCPUs (AMD EPYC).", "Together these used 1.8 vCPU-hours."]}}